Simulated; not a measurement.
{"formula": "Mg2Ti4O9", "space_group": "P-3c1", "property": "refractive index and optical absorption", "method": {"name": "r²SCAN+U by independent particles, moved to HSE06's gap, without excitons, local fields, phonons or spin–orbit coupling", "program": "dft", "known_error": "We have no test on magnets, and in our tests on 54 other crystals with direct gaps over 1.2 eV, it missed the refractive index measured below the gap by 3% on average."}, "notes": ["HSE06 can hold up moments and open a false gap in a compound that is really a metal, as many with one d electron or a mixed valence are.", "The onsets share the error of HSE06's gap. In our tests on seven magnetic oxides of Ti or V, HSE06's gap was 0.9 to 2.2 eV wider than the measured one.", "The remaining notes are on the crystal's structure and ground state.", "r²SCAN+U can choose the wrong magnetic order, or give one to a crystal that really has none.", "A U can give moments to a compound with one d electron that really has none, as it does the metal SrVO₃, and VO₂, whose ions really pair."], "caution": "Some of these results are doubtful; see the notes after them.", "structure": {"cell": {"a": 5.116, "c": 13.633}, "sites": [["Mg", "4c", 0, 0, 0.1476], ["Ti", "4d", "1/3", "2/3", 0.016], ["Ti", "4d", "1/3", "2/3", 0.3143], ["O", "6f", 0.3173, 0, 0.25], ["O", "12g", 0.0198, 0.3667, 0.9184]], "relaxed_in": "r²SCAN+U (U = 1.4 eV on Ti)", "starting_structure": "a calculated one from the Alexandria database"}, "values": {"refractive_index_at_long_wavelengths": 2.95, "electronic_permittivity": 9.02, "refractive_index_at_589_nm": 1.33, "refractive_index_at_589_nm_by_polarisation": {"across c": 1.83, "along c": 0.34}, "birefringence_at_long_wavelengths": 1.205, "birefringence_at_589_nm": 1.496, "abbe_number": null, "onset_of_direct_absorption_at_1_per_μm_eV": 0.91, "onset_above_band_gap_eV": 0.03, "onset_of_direct_absorption_at_10_per_μm_eV": 0.95, "direct_absorption_at_589_nm_per_μm": 26, "efficiency_of_an_ideal_solar_cell_0.5_μm_thick_by_direct_absorption_percent": 26.4}, "ground_state": {"method": "r²SCAN+U", "program": "dft", "energy_above_hull_meV_per_atom": 25, "magnetic_order": "ferromagnetic"}, "notes_on_the_results": {"notes": ["Every transition is moved up by 0.46 eV, which makes the least direct gap 0.91 eV, as in HSE06. The band gap in HSE06 is 0.89 eV, and without phonons nothing is absorbed between the two.", "The transition across r²SCAN+U's least direct gap, at Γ, is weak: its Kane energy 2|p|²/m is 0.21 eV, as a mean over polarisations (0.00 across c and 0.62 along c). That is summed over the 2 transitions within about 0.03 eV of the lowest. No transition at that point up to 3.0 eV higher has a mean Kane energy of 1 eV. But absorption is strong just above that gap, so the transition across the least direct gap doesn't describe the edge.", "Some polarisation reaches 1 per μm at 0.91 eV, and at 1.05 eV all of them do, a spread of 0.14 eV. By axis, it is first reached at 1.05 eV across c and 0.91 eV along c.", "Up to 8 eV, the mean ε₂, smoothed by 0.1 eV, has peaks of 9.3 at 1.4 eV and 5.2 at 5.7 eV.", "Light of 589 nm lies above the direct gap, so the index there is the real part of a complex one, which we haven't tested and which can change fast with the wavelength. The mean index doesn't rise from 656 nm to 486, where it is 1.66 and 1.53, so it has no Abbe number.", "The mean indices, the absorption, its onsets and the efficiency are from n and k averaged over the three principal polarisations, whose permittivities are the eigenvalues of the complex tensor. The electronic permittivity is the mean of those eigenvalues in the static limit, and so needn't be the mean index squared. At 589 nm the three polarisations have indices of 0.34, 1.83 and 1.83, and coefficients 4πk/λ of 33, 23 and 23 per μm. Where the polarisations differ much, a real film or powder can be far from their mean, depending on its grains' size and orientation. For the first polarisation, ε₁ is negative, and a flat face would reflect 68% of the light, so the coefficient says how fast light dies away inside the crystal, and not how much of a beam is absorbed. Strong transitions at lower photon energies push at least one polarisation's ε₁ near or below zero there. Local fields and those transitions' lifetimes would move and weaken that resonance, so the values at this wavelength are only rough.", "Sunlight (AM1.5G) offers 52.1 mA/cm² above the band gap of 0.89 eV, of which a film 500 nm thick on a mirror, with no reflection at its front, absorbs 47.9. With only the radiative loss of a perfect absorber with that gap, a film's efficiency would be 26.4%. That is as uncertain as the absorption near the edge.", "The shift exceeds the gap that it corrects, so the strength of the absorption near the edge is uncertain. Where that absorption is strong, the index is uncertain too, even at long wavelengths. In a magnet one shift for all transitions is crude, and those within an ion's own shell, which colour many such crystals, are missing."]}, "run_times": {"this_property": ["HSE06 single point with band energies (30 atoms, 36 k-points, bands at 4 k-points, spin-polarised): 98 s on 16 vCPUs (AMD EPYC).", "PBEsol+U single point (30 atoms, 9 k-points, spin-polarised): 9 s on 4 vCPUs (AMD EPYC).", "HSE06 single point (30 atoms, 36 k-points, spin-polarised): 46 s on 16 vCPUs (AMD EPYC).", "r²SCAN+U single point with independent-particle optics (30 atoms, 144 k-points, 239 bands, k·p interpolation between the k-points, spin-polarised): 44 s on 16 vCPUs (AMD EPYC).", "r²SCAN+U single point with independent-particle optics (30 atoms, 144 k-points, 1 k-point for the optics, 74 empty bands, spin-polarised): 40 s on 16 vCPUs (AMD EPYC).", "Together these used 61 vCPU-minutes."]}}